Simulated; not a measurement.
{"formula": "SrSb2S4", "space_group": "Cmcm", "property": "Bader charges", "method": {"name": "r²SCAN+rVV10, with Bader's analysis of the density", "program": "our DFT code", "known_error": "In our tests on over 100 crystals, our DFT code's and VASP's mean charges of an element differed by 0.01 e in the median, and by about 0.3 e at most, in perchlorates, where our DFT code's match a calculation with all the electrons."}, "notes": ["Sites are numbered by element in the order of the structure's list, and are given only where an element's atoms differ by 0.05 e or more.", "A Bader charge is not an oxidation state: in a salt it's usually smaller, and in an alloy it also counts how the atoms share the space.", "Our own script averages the atoms' charges, and gives any maximum of the density on a bond between two like atoms of a non-metal or metalloid to those atoms.", "The values leave out spin–orbit coupling.", "The remaining notes are on the crystal's structure and ground state.", "With spin–orbit coupling a gap in r²SCAN+rVV10 is usually too narrow, so it needn't be nearer the real one than the gap without."], "caution": "The crystal's structure or ground state is in some doubt; see the notes after the results.", "structure": {"cell": {"a": 3.956, "b": 12.967, "c": 13.392}, "sites": [["Sr", "4c", 0, 0.1116, 0.25], ["Sb", "8f", 0, 0.3664, 0.0702], ["S", "4a", 0, 0, 0], ["S", "4c", 0, 0.4464, 0.25], ["S", "8f", 0, 0.2697, 0.6166]], "relaxed_in": "r²SCAN+rVV10", "starting_structure": "a calculated one from the Alexandria database"}, "values": {"mean_charges_e": {"Sr": 1.55, "Sb": 1.31, "S": -1.04}, "charges_of_unlike_sites_e": {"S1": -0.99, "S2": -1.11, "S3": -1.03}, "mean_basin_volumes_Å3": {"Sr": 19.0, "Sb": 19.8, "S": 28.3}}, "ground_state": {"method": "r²SCAN+rVV10", "program": "our DFT code", "energy_above_hull_meV_per_atom": 74, "magnetic_order": "none"}, "notes_on_the_results": {"notes": ["The remaining notes are on the crystal's structure and ground state.", "The crystal lies 74 meV per atom above another structure of this formula, one built by analogy with a form of BaSb₂S₄, in space group P2_1/c.", "In r²SCAN+rVV10, a gap as narrow as this crystal's is often half the real one, or less."]}, "run_times": {"this_property": ["Our DFT code, r²SCAN+rVV10 single point with Bader charges (14 atoms, 180 k-points): 15 s on 16 vCPUs (AMD EPYC)."]}}